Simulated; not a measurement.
{"step": "CH3CH2CH3* → CH3CH2CH2* + H*", "face": "η₂-CuAl(001)", "about": "Part of a network of reactions for the thermal atomic layer deposition of CuAl on itself. The slab was cut from the crystal at rev-vdW-DF2's lattice (a = 12.064, b = 4.085, c = 6.914 Å), and is 11.3 Å thick, with its lowest 70% of atoms held and Al and Cu outermost. That cell is monoclinic, with β = 124.9°. In rev-vdW-DF2 it had the lowest surface energy of 43 endings of 6 low-index faces that aren't polar, each in its smallest cell, at chemical potentials midway between those of the film's equilibria with its two neighbouring solids. In rev-vdW-DF2's tests of this slab with Cl, CO and an adatom, a finer k-mesh than the energies' moved an energy of adsorption by up to 0.02 eV (1.6%), a wider cell (where the site was the same) by 0.01 eV (1.1%), and more held layers by 0.05 eV (3.6%), where the percentages are of those energies' mean size. The film is taken to be this form of the crystal, though it may grow in another, or be amorphous.", "method": "Plane-wave PAW DFT in our DFT code. rev-vdW-DF2 made the structures and vibrations, from starts that learned potentials proposed, and r²SCAN+rVV10, optB88-vdW and RPBE are single points on those structures. optB88-vdW is close kin to rev-vdW-DF2, so their agreement shows little, and RPBE has no dispersion, so it binds large fragments too weakly. A star marks what is adsorbed. Each fragment is alone in its cell on a clean face, where a film that grows is crowded and rough. Energies are electronic, with no zero-point energy unless they say so. The slab is Al60Cu55, with its lowest 80 atoms held, in a cell of 1.23 nm² by 30 Å, with a dipole correction. Its k-mesh is 2×2 shifted for structures and 3×3 shifted for energies, which are extrapolated from a Gaussian smearing of 0.2 eV. Each energy had a search for lower electronic states. rev-vdW-DF2's also tested for a magnet, and the other methods have spin only where it found one. Wavenumbers are with the slab held still, so by the reduced mass the stretch of a bond to one of its atoms is too low, by up to about half where that atom is much the lighter. Reactants and products are each at their lowest found, and apart, from runs that aren't among those timed here. Free molecules and solids were relaxed in rev-vdW-DF2 too, in cells and meshes of their own, and each method has one cutoff for them and the slab. Atoms count as bonded within 1.22 times the sum of their covalent radii plus 0.1 Å, and hollows of different stacking aren't told apart.", "search": "The learned potential PET-MAD began 18 scans and 40 guesses with the bonds half made, and refined the lowest, which it also tried at 24 other places. Another learned potential climbed from 32 copies of the lowest tops. DFT tried 4 of the lowest paths, and a lower one may exist. Moves between sites and conformers are taken to be faster than the step. One calculator jumped between all these structures, which is the likely cause of any warning on its trajectory's energy.", "known_errors": ["Against 15 barriers of small molecules on Ru, Rh, Ir and NiAl, derived from measurements (three are those of functionals that match molecular beams, one of them RPBE), the mean absolute error was 0.41 eV (46% of the mean size) in rev-vdW-DF2, 0.50 (55%) in r²SCAN+rVV10, 0.35 (39%) in optB88-vdW and 0.16 (18%) in RPBE. On average rev-vdW-DF2 put the 7 from the gas 0.56 eV (77%) too low, the 5 splittings on the surface 0.29 eV (31%) too low and the 3 recombinations 0.28 eV (22%) too high. In rev-vdW-DF2, 29 differences between them of over 0.2 eV (0.87 on average) were 58% off, and 86% had the right sign. So rev-vdW-DF2 missed our pass mark (0.2 eV and 25%, with differences under 50% off and 85% right in sign). RPBE met it. Trends between faces are barely tested. No measured case had a halogen, a precursor or a large ligand, or was on Mo or a silicide.", "A random 162 steps were searched again on PET-MAD alone, about three times as hard and from another seed. In rev-vdW-DF2 its top was over 0.1 eV lower (about 14% of a typical barrier) in 24, and that much higher in 11. Only 10 of the lower ones were converged saddles that lead to the products, and those were at most 0.5 eV lower.", "As a test of the program alone, VASP made r²SCAN+rVV10 single points on the same structures for 1099 steps of smaller fragments without spin. Its barriers differed from our DFT code's by a mean 0.004 eV (0.6% of their mean size), and by at most 0.03."], "outcome": "The top is a saddle that was converged on DFT's forces, with a negative curvature along its mode. DFT relaxations from its two sides gave the structures before and after it. Those could stop at 0.05 eV/Å, so either may be a shelf and no true minimum.", "top_above_the_reactants_eV": {"rev-vdW-DF2": 1.38, "r²SCAN+rVV10": 1.45, "optB88-vdW": 1.42, "RPBE": 1.51, "range": "0.13 eV, 9% of their mean size (0.07 eV without RPBE)"}, "top_above_the_free_molecule_eV": {"rev-vdW-DF2": 1.07, "r²SCAN+rVV10": 1.12, "optB88-vdW": 1.04, "RPBE": 1.67, "range": "0.63 eV, 51% of their mean size (0.08 eV without RPBE)", "signs": "agree"}, "reaction_energy_eV": {"rev-vdW-DF2": -0.05, "r²SCAN+rVV10": 0.03, "optB88-vdW": -0.14, "RPBE": 0.11, "range": "0.25 eV, of values near zero (0.17 eV without RPBE)", "signs": "differ, but only by RPBE's"}, "rates": {"about": "By transition-state theory, at kT/h over the highest in free energy of the top and the two sides, with no tunnelling, diffusion or count of equivalent paths. Where two fragments meet, a constant is per site, and is to be multiplied by both coverages. The adsorbate's atoms vibrate harmonically on a rigid slab, with imaginary modes and those under 50 cm⁻¹ raised to that, which understates the entropy of what is loosely bound.", "°C": [200, 300, 400], "forward": {"rev-vdW-DF2_zero_point_change_to_the_top_eV": -0.17, "rev-vdW-DF2_prefactor_over_the_top_at_300_°C_per_s": "5.0e+11", "log10_rate_constant_per_s": {"rev-vdW-DF2": [-1.2, 1.0, 2.6], "r²SCAN+rVV10": [-2.0, 0.4, 2.1], "optB88-vdW": [-1.7, 0.7, 2.3], "RPBE": [-2.7, -0.1, 1.6], "range": [1.5, 1.1, 1.0], "range_without_RPBE": [0.8, 0.6, 0.5]}}, "backward": {"rev-vdW-DF2_zero_point_change_to_the_top_eV": -0.02, "rev-vdW-DF2_prefactor_over_the_top_at_300_°C_per_s": "1.0e+13", "log10_rate_constant_per_s": {"rev-vdW-DF2": [-2.1, 0.6, 2.4], "r²SCAN+rVV10": [-1.9, 0.7, 2.5], "optB88-vdW": [-3.5, -0.6, 1.4], "RPBE": [-1.8, 0.8, 2.6], "range": [1.7, 1.4, 1.2], "range_without_RPBE": [1.6, 1.3, 1.1]}}, "from_the_gas": {"about": "Of an ideal gas that is trapped at every collision, and then either leaves or takes this step, on 15 sites a nm².", "collisions_per_site_and_s_at_10_Pa": [12000.0, 11000.0, 10000.0], "log10_chance_per_collision": {"rev-vdW-DF2": [-13.3, -11.5, -10.1], "r²SCAN+rVV10": [-13.8, -11.9, -10.4], "optB88-vdW": [-13.0, -11.2, -9.9], "RPBE": [-19.6, -16.7, -14.5], "range": [6.6, 5.5, 4.6], "range_without_RPBE": [0.8, 0.7, 0.5]}}}, "in_rev-vdW-DF2": {"apart": {"CH3CH2CH3*": "no bond to the slab", "CH3CH2CH2*": "C to 1 Al", "H*": "H to 1 Al"}, "along_the_path": {"before": {"eV_against_the_top_on_the_structures_mesh": -1.37, "parting_C1–H4_Å": 1.1, "bonded": "no bond to the slab"}, "top": {"eV_against_the_top_on_the_structures_mesh": 0.0, "parting_C1–H4_Å": 1.58, "bonded": "C to 1 Al; H to 1 Al and 1 Cu"}, "after": {"eV_against_the_top_on_the_structures_mesh": -0.87, "parting_C1–H4_Å": 2.68, "bonded": "C to 1 Al; H to 1 Al and 1 Cu"}}, "at_the_top": {"bonds_to_the_slab_Å": {"C1–Al(s)": [2.19], "H4–Al(s)": [1.76], "H4–Cu(s)": [1.82]}, "own_bonds_Å": {"C1–C5": 1.52, "C5–C8": 1.53}, "bader_charge_e": -0.57, "bader_charges_e": {"C1": -0.44, "C5": 0.06, "C8": 0.03}, "work_function_eV": {"clean": 4.09, "with_it": 3.96}, "d_band_centre_of_the_bonded_atoms_when_clean_eV": -3.45, "largest_move_of_a_slab_atom_Å": 0.34, "wavenumbers_cm-1": "1180i 30 42 70 148 178 222 247 452 654 680 774 881 931 1014 1043 1093 1174 1271 1296 1346 1358 1427 1441 1445 1452 2846 2897 2925 2938 2953 3002 3005", "structure_Å": "C1 0.00 0.00 2.27; H2 -1.00 -0.46 2.12; H3 0.63 -0.81 2.67; H4 1.24 0.31 1.33; C5 -0.06 1.21 3.18; H6 0.91 1.74 3.16; H7 -0.80 1.93 2.78; C8 -0.42 0.85 4.63; H9 -0.46 1.75 5.26; H10 -1.40 0.36 4.68; H11 0.32 0.16 5.05; Al(s) -0.04 0.46 0.12; Cu(s) 2.47 0.70 0.04"}}, "notes": ["In RPBE the reactant lies above the free molecule at this structure, so that method's rates here mean little.", "No barrier was sought between the gas and its adsorbed state."], "run_times": ["a search for a fragment's poses with the learned potential PET-MAD (126 atoms): 1,326 s on 16 vCPUs (Intel Xeon).", "a search for a step's saddles with the learned potential PET-MAD (126 atoms): 1,384 s on 16 vCPUs (AMD EPYC).", "rev-vdW-DF2 search for a saddle and its ends in our DFT code, with the learned potential PET-MAD choosing the steps, 2 runs (126 atoms): 1,109 to 1,362 s each on 16 vCPUs (AMD EPYC).", "rev-vdW-DF2 relaxation of a slab in our DFT code (115 atoms): 109 s on 16 vCPUs (Intel Xeon).", "rev-vdW-DF2 single point on a slab in our DFT code, with a search for lower electronic states, 3 runs (115 to 126 atoms): 36 to 521 s each on 16 vCPUs (AMD EPYC).", "r²SCAN+rVV10 single point on a slab in our DFT code, with a search for lower electronic states, 2 runs (115 to 126 atoms): 228 to 526 s each on 16 vCPUs (AMD EPYC, Intel Xeon).", "optB88-vdW single point on a slab in our DFT code, with a search for lower electronic states, 2 runs (115 to 126 atoms): 119 to 135 s each on 16 vCPUs (AMD EPYC, Intel Xeon).", "RPBE single point on a slab in our DFT code, with a search for lower electronic states, 2 runs (115 to 126 atoms): 85 to 208 s each on 16 vCPUs (AMD EPYC, Intel Xeon).", "searches for saddles and their ends with a learned potential, and not DFT (126 atoms): 13 s on one shared H100.", "rev-vdW-DF2 force constants of an adsorbate by finite differences in our DFT code, 2 runs (126 atoms): 1,462 to 1,685 s each on 16 vCPUs (Intel Xeon)."]}